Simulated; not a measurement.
{"formula": "SnO2", "space_group": "I4_1/amd", "property": "relaxed structure and formation energy", "method": {"name": "r²SCAN", "program": "dft", "known_error": "On oxides and halides in our tests, it missed measured formation enthalpies by 0.07 eV per atom and volumes by 1% on average. Its competing phases and elements may have used any of our builds. Put on one zero, their energies agreed within 0.13 meV per atom in nine of ten, but about one magnetic run in fifty ended in another state."}, "notes": ["A learned potential took the relaxation's first steps, and DFT finished it. No distortion of lower symmetry was looked for, except any that an order of spins or orbitals brings, so the crystal may be unstable against one.", "The values with spin–orbit coupling rest on a further run, with no atom moved. All the others leave it out.", "The hull is built from a list of measured and predicted phases of these elements, in the same method. Most of those were relaxed by a learned potential and then loosely by DFT, which in a few left the potential's cell as it was.", "The formation energy is relative to grey Sn and O₂ molecules.", "The gap of an oxide of Zn, Cd, In or tetravalent Sn in r²SCAN is often half the real one."], "structure": {"origin_choice": 2, "cell": {"a": 3.999, "c": 10.202}, "sites": [["Sn", "4a", 0, 0.75, 0.125], ["O", "8e", 0, 0.25, 0.0787]], "relaxed_in": "r²SCAN", "before_relaxation": {"source": "a calculated one from the Alexandria database", "space_group": "I4_1/amd", "origin_choice": 2, "cell": {"a": 4.055, "c": 10.373}, "sites": [["Sn", "4a", 0, 0.75, 0.125], ["O", "8e", 0, 0.25, 0.0775]]}}, "values": {"formation_energy_eV_per_atom": -1.783, "energy_above_hull_meV_per_atom": 86, "cohesive_energy_eV_per_atom": 4.76, "band_gap_eV": 2.33, "gap_is_direct": false, "least_direct_gap_eV": 2.74, "density_g_per_cm3": 6.13, "volume_Å3_per_atom": 13.6, "magnetic_order": "none", "formation_energy_with_spin_orbit_eV_per_atom": -1.775, "band_gap_with_spin_orbit_eV": 2.33, "least_direct_gap_with_spin_orbit_eV": 2.75, "dimensions_of_bonding": 3, "is_polar": false, "nearest_neighbours_Å": {"Sn–O": 2.05}, "neighbours": {"Sn": "6 O (4 at 2.05 and 2 at 2.08 Å)", "O": "3 Sn (2 at 2.05 and 1 at 2.08 Å)"}, "shortest_distances_of_other_pairs_Å": {"Sn–Sn": 3.24}, "lowest_mixture_of_other_formulas": [{"formula": "Sn2O3", "space_group": "R-3", "share_of_atoms": 0.833, "formation_energy_eV_per_atom": -1.62, "structure_is_from": "OQMD"}, {"formula": "O2", "space_group": "C2/m", "share_of_atoms": 0.167, "formation_energy_eV_per_atom": -0.028, "structure_is_from": "the Materials Project"}], "energy_above_that_mixture_meV_per_atom": -428}, "measured": ["Measured on SnO2 (phase not stated): band gap 3.5 eV (approximate value, undoped n-type).", "Measured on SnO2 (P42/mnm): band gap 3.6 eV (n-type).", "Measured on SnO2 (tetragonal): band gap 3.6 eV (bulk value).", "Measured on SnO2 (P42/mnm): band gap 3.6 eV (300 K, optical).", "Measured on SnO2 (tetragonal, P42/mnm): band gap 3.6 eV.", "Measured on SnO2 (P42/mnm): cohesive energy 330 kcal/mol (atomization energy per formula unit).", "Measured on SnO2 (P42/mnm): cohesive energy 1381.1 kJ/mol (atomisation enthalpy at 298 K).", "Measured on SnO2 (P42/mnm): cohesive energy 4.76 eV per atom (heats of formation).", "Measured on SnO2 (tetragonal, hexagonal or orthorhombic): density 6.95 g/cm³.", "Measured on SnO2 (cassiterite, P42/mnm): density 6.9 g/cm³ (average for mineral).", "Measured on SnO2 (cassiterite, P42/mnm): density 7 g/cm³ (synthetic).", "Measured on SnO2 (P42/mnm): formation enthalpy -577.6 kJ/mol (298 K).", "Measured on SnO2 (rutile, P42/mnm): formation enthalpy -138.8 kcal/mol.", "Measured on SnO2 (cassiterite, P42/mnm): formation enthalpy -581 kJ/mol (298 K).", "Measured on SnO2 (P42/mnm): volume 11.91 Å³/atom (diffraction).", "Measured on SnO2 (P42/mnm): volume 11.92 Å³/atom (diffraction)."], "notes_on_the_results": {"notes": ["Through its 6 O, Sn shares edges with 4 Sn, and corners with 4 Sn (Sn–O–Sn 153°).", "The crystal lies 86 meV per atom above another structure of this formula, one from the Materials Project in space group P4_2/mnm. That structure has a formation energy of −1.869 eV per atom and 12.1 Å³ per atom, and is listed with 6 atoms in its primitive cell. On its own mesh of k-points, that structure's gap is 1.8 eV in r²SCAN.", "No moments survive from a start with parallel spins.", "The band gap is indirect, from the zone-boundary point k = (0.5, 0.5, 0.5) to Γ. The least direct gap lies at Γ. Here k is in the reciprocal axes of the conventional cell."]}, "run_times": {"relaxation_and_ground_state": ["The learned potential PET-MAD, first guess at the structure, which DFT may not use (6 atoms): 11 s on 4 vCPUs (Intel Xeon).", "r²SCAN single point, 3 runs (6 atoms): from 4 s (75 k-points) to 7 s (512 k-points) on 4 vCPUs (AMD EPYC), summing to 17 s.", "r²SCAN relaxation (6 atoms, 128 k-points, 5 steps): 7 s on 4 vCPUs (AMD EPYC).", "r²SCAN single point with band energies, 2 runs (6 atoms, 128 k-points): 6 s (bands at 7 k-points) and 9 s (bands at 87 k-points) on 4 vCPUs (AMD EPYC).", "r²SCAN+SOC single point with band energies (6 atoms, 75 k-points, bands at 9 k-points): 7 s on 4 vCPUs (AMD EPYC).", "Together these used 3.8 vCPU-minutes."]}}